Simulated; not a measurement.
{"formula": "CdPtUO6", "space_group": "P-31c", "property": "Bader charges", "method": {"name": "r²SCAN, with Bader's analysis of the density", "program": "our DFT code", "known_error": "In our tests on over 100 crystals, our DFT code's and VASP's mean charges of an element differed by 0.01 e in the median, and by about 0.3 e at most, in perchlorates, where our DFT code's match a calculation with all the electrons."}, "notes": ["A Bader charge is not an oxidation state: in a salt it's usually smaller, and in an alloy it also counts how the atoms share the space.", "Our own script averages the atoms' charges, and gives any maximum of the density on a bond between two like atoms of a non-metal or metalloid to those atoms.", "The values leave out spin–orbit coupling.", "The remaining notes are on the crystal's structure and ground state.", "Where empty 5f levels set the gap, that in r²SCAN can be far narrower than a hybrid functional's, and we haven't tested it against measurement.", "With spin–orbit coupling a gap in r²SCAN is usually too narrow, so it needn't be nearer the real one than the gap without."], "structure": {"cell": {"a": 5.326, "c": 9.82}, "sites": [["Cd", "2b", 0, 0, 0], ["Pt", "2c", "1/3", "2/3", 0.25], ["U", "2d", "2/3", "1/3", 0.25], ["O", "12i", 0.0107, 0.3561, 0.1368]], "relaxed_in": "r²SCAN", "starting_structure": "a calculated one from the Alexandria database"}, "values": {"mean_charges_e": {"Cd": 1.44, "Pt": 1.6, "U": 2.96, "O": -1.0}, "mean_basin_volumes_Å3": {"Cd": 14.5, "Pt": 12.6, "U": 14.3, "O": 13.2}}, "ground_state": {"method": "r²SCAN", "program": "our DFT code", "energy_above_hull_meV_per_atom": 52, "magnetic_order": "none"}, "run_times": {"this_property": ["Our DFT code, r²SCAN single point with Bader charges (18 atoms, 196 k-points): 44 s on 4 vCPUs (Intel Xeon)."]}}